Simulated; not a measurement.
{"formula": "K2NaMnF6", "space_group": "I4/mmm", "property": "electronic permittivity and Born charges", "method": {"name": "HSE06 perturbation theory, with the ions held, on the structure from r²SCAN+U (U = 1.7 eV on Mn), in its magnetic order", "program": "dft", "known_error": "In our tests of HSE06 on 15 magnetic insulators, beside four in which it gave no value or didn't finish, the electronic permittivity was typically 6% from the measured one, and no crystal's mean error was much over 10%, except in two compounds of Eu, whose values were 20 and 51% too high."}, "notes": ["The indices and the reflectance, at normal incidence, hold well below the gap and above the vibrations, and the polarisability is by Clausius and Mossotti's relation. A single permittivity is a mean over directions, and the single index and the reflectance follow from the mean electronic permittivity. The principal indices are listed lowest first, and the birefringence is their spread.", "Tensors have x along a and y in the plane of a and b, and a Born tensor is that of the atom at its site's listed position, with a row for each direction of the field. An element's sites are numbered in the structure's order.", "The remaining notes are on the crystal's structure and ground state.", "In our tests on five chlorides and bromides, the gap in r²SCAN with a U was up to 1.5 eV too narrow. We have tested no fluoride, whose gap may be several eV too narrow.", "r²SCAN+U can choose the wrong magnetic order, or give one to a crystal that really has none."], "caution": "Some of these results are doubtful; see the notes after them.", "structure": {"cell": {"a": 5.76, "c": 8.576}, "sites": [["K", "4d", 0, 0.5, 0.25], ["Na", "2a", 0, 0, 0], ["Mn", "2b", 0, 0, 0.5], ["F", "4e", 0, 0, 0.2573], ["F", "8h", 0.2712, 0.2712, 0]], "relaxed_in": "r²SCAN+U (U = 1.7 eV on Mn)", "starting_structure": "a calculated one from the Materials Project"}, "values": {"electronic_permittivity": 2.06, "refractive_index": 1.44, "principal_refractive_indices": [1.414, 1.446, 1.446], "birefringence": 0.033, "reflectance_below_the_gap": 0.032, "electronic_polarisability_Å3_per_formula_unit": 8.87, "electronic_permittivity_tensor": [[2.09, 0, 0], [0, 2.09, 0], [0, 0, 2.0]], "born_charges_e": [{"site": "K", "mean": 1.18, "tensor": [[1.19, 0, 0], [0, 1.19, 0], [0, 0, 1.15]]}, {"site": "Na", "mean": 1.17, "tensor": [[1.19, 0, 0], [0, 1.19, 0], [0, 0, 1.11]]}, {"site": "Mn", "mean": 2.87, "tensor": [[2.97, 0, 0], [0, 2.97, 0], [0, 0, 2.68]]}, {"site": "F1", "mean": -1.11, "tensor": [[-0.94, 0, 0], [0, -0.94, 0], [0, 0, -1.46]]}, {"site": "F2", "mean": -1.04, "tensor": [[-1.16, -0.44, 0], [-0.44, -1.16, 0], [0, 0, -0.8]]}]}, "ground_state": {"method": "r²SCAN+U", "program": "dft", "energy_above_hull_meV_per_atom": 0, "magnetic_order": "ferromagnetic", "kind_of_order_is_decided_in_this_method": false}, "notes_on_the_results": {"notes": ["The structure's stability wasn't tested in HSE06. In r²SCAN+U a vibration at Γ is imaginary, at 49i cm⁻¹.", "The remaining notes are on the crystal's structure and ground state.", "The magnetic order is undecided, since the lowest states are too close to rank with confidence.", "The gap depends on the order: in r²SCAN+U and on the same k-points, another state, with opposed spins and no net moment, has a gap that is 0.17 eV wider."]}, "run_times": {"this_property": ["HSE06 single point (10 atoms, 3×3×3 k-mesh, spin-polarised): 30 s on 16 vCPUs (AMD EPYC).", "HSE06 DFPT permittivity and Born charges with their ground state (10 atoms, 3×3×3 k-mesh, further k-points of its own for the field's response, spin-polarised): 77 s on 16 vCPUs (AMD EPYC).", "Together these used 29 vCPU-minutes."]}}